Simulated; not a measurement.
{"formula": "Ba3ZnSi2", "space_group": "P2_1/c", "property": "electric field gradients and quadrupole couplings", "method": {"name": "r²SCAN", "program": "dft", "known_error": "In our tests on 74 crystals, 83 quadrupole couplings of various elements lay typically 10% from the measured ones, and within 25% four times in five, though small ones can be far off."}, "notes": ["The gradients are for atoms at rest. Vzz is the tensor's principal value of largest size. A coupling is the size of eQVzz/h, for the isotope's tabulated quadrupole moment Q (Stone, IAEA, INDC(NDS)-0833, 2021). A site's number counts its element's sites in the structure's order."], "values": {"sites": {"Ba1": {"Vzz_1e21_V_per_m2": -7.3, "asymmetry": 0.34, "isotope": "137Ba", "quadrupole_coupling_size_MHz": 41.7, "highest_NQR_line_MHz": 21.2}, "Ba2": {"Vzz_1e21_V_per_m2": -9.4, "asymmetry": 0.62, "isotope": "137Ba", "quadrupole_coupling_size_MHz": 53.6, "highest_NQR_line_MHz": 28.5}, "Ba3": {"Vzz_1e21_V_per_m2": -5.01, "asymmetry": 0.68, "isotope": "137Ba", "quadrupole_coupling_size_MHz": 28.6, "highest_NQR_line_MHz": 15.4}, "Zn": {"Vzz_1e21_V_per_m2": -13.5, "asymmetry": 0.07, "Vzz_axis": "towards a neighbouring Si", "isotope": "67Zn", "quadrupole_coupling_size_MHz": 39.7, "highest_NQR_line_MHz": 11.9}, "Si1": {"Vzz_1e21_V_per_m2": -0.8, "asymmetry": 0.28}, "Si2": {"Vzz_1e21_V_per_m2": 0.77, "asymmetry": 0.06}}}, "structure": {"cell": {"a": 8.002, "b": 11.314, "c": 10.596, "beta": 109.53}, "sites": [["Ba", "4e", 0.2068, 0.0245, 0.3872], ["Ba", "4e", 0.2463, 0.0638, 0.9784], ["Ba", "4e", 0.29, 0.7234, 0.1869], ["Zn", "4e", 0.2177, 0.1786, 0.6729], ["Si", "4e", 0.0312, 0.7068, 0.3774], ["Si", "4e", 0.4487, 0.0455, 0.7259]], "relaxed_in": "r²SCAN", "starting_structure": "a calculated one from the Alexandria database"}, "ground_state": {"method": "r²SCAN", "program": "dft", "energy_above_hull_meV_per_atom": 42, "magnetic_order": "none"}, "notes_on_the_results": {"notes": ["Among the atoms of Zn, Vzz lies along 2 different directions.", "The remaining notes are on the crystal's structure and ground state.", "At its size, the gap in r²SCAN is typically 20 to 40% too narrow, by our tests, and can be under half the real one."]}, "run_times": {"this_property": ["r²SCAN single point with electric field gradients (24 atoms, 48 k-points): 19 s on 16 vCPUs (AMD EPYC)."]}}